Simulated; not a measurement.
{"material": "amorphous Al₂Zr₂O₇ on monolayer WS₂", "family": "amorphous insulators on monolayer channels", "design": {"channel": "WS2", "host": "Al", "guest": "Zr", "share": 0.5, "nitrogen": 0}, "what": "one periodic stack of amorphous Al₂Zr₂O₇ and monolayer WS₂, with two interfaces", "formula": "Al22W12Zr22H8O81S24", "method": "A stack is periodic, with one perfect trigonal prismatic sheet of 12 formula units between the two faces of a film of the insulator. The film was melted and quenched alone by the learned potential PET-MAD, with every mass set to 25 u, and four hydrogens on each face, which extra anions balance (two H₂O in an oxide). Restraints kept it within 21 Å, the anions apart, and each hydrogen on an anion near its face. That potential, with D3's dispersion, laid the sheet on the film and set the stack's height. Then r²SCAN+rVV10 relaxed its atoms for up to about eight steps at Γ, and r²SCAN at one other k-point lined up the sheet and the film's middle by the potentials at their atoms. The insulator's edges are medians over 6 cells of the glass alone, which PET-MAD quenched and r²SCAN relaxed. They are from PBE0 with 1/ε∞ of exact exchange, in one snapshot of PET-MAD's zero-point and 300 K vibrations. The sheet is cut from the 2H crystal, as r²SCAN+rVV10 relaxes that. Its edges are the free sheet's in HSE06, each moved as spin–orbit coupling moves r²SCAN's. The code is our DFT code, but for the crystal, the spin–orbit shifts and the glass's ε∞, which are VASP's.", "check_against_measurements": {"summary": "This method failed its check, against 20 barriers for holes by photoemission on MoS₂ and WS₂ of one or more layers. A change of insulator was 1.31 eV off (root mean square), where 0.5 was allowed and predicting no change gives 1.28. The values were 1.0 eV off, and the worst, one each of TiO₂ and ZnO, 2.5 eV. Three changes of channel on silica were 0.95 eV off, against 0.57. Six conduction edges by internal photoemission were from 0.4 eV too low to 1.4 eV too high. These figures are from before hydrogen was tethered to the anions in the melt. The channel's gap, which the barrier for electrons subtracts, is unchecked, as are the density, the permittivity and the bonds.", "properties": {}}, "caveats": ["The barriers rest on the dipoles of the film's faces, which the potential and the assumed amount of hydrogen set, and the standard errors leave that out. The potential feels no long-range field, and nothing keeps a film unpolarised. So a stack's barriers are for the film's middle, between faces whose own can differ by 2 eV. An insulator that is grown on a sheet may meet it quite differently, and its screening of the sheet's gap isn't included.", "A stack has a gap if r²SCAN gives it over 0.3 eV at its one k-point. The others are averaged in, and the mean is unsound if they are the majority.", "By our own rule, a cell is partly crystallised if its cations' strongest Bragg peak is over half a perfect crystal's. Glassy ones have 0.15 to 0.4 of it, and some lie between.", "The hybrid's gaps of these glasses can miss those of real films by about 2 eV either way. Silica's is 9.9 eV against a measured 8.9 (Afanas'ev and Stesmans, 2000).", "The quick quench leaves defects in some films, such as molecules of water, or silicon with under four anions."], "against_photoemission": "This very pair wasn't compared. In the check's Al₂O₃ on monolayer WS₂, the barrier for holes is 0.32 eV above one group's measured value. In the check's ZrO₂ on monolayer WS₂, the barrier for holes is 0.57 eV below one group's measured value. This design may miss by another amount.", "this_stack": {"electron_barrier_ev": 2.098, "hole_barrier_ev": 2.147, "r2scan_gap_at_one_k_point_ev": 2.379}, "mean_of_all_stacks": {"electron_barrier_ev": 1.801, "hole_barrier_ev": 2.442, "percent_with_a_gap": 100.0}, "partly_crystallised": false, "strongest_bragg_peak_of_the_cations": 0.183, "closest_pair_across_without_hydrogen": {"atoms": "S–O", "angstrom": 2.91}, "hydrogens_on_no_anion": 0, "oxygens_with_two_or_more_hydrogens": 0, "quench_ps": 13.8, "structure_from_learned_potential": {"lattice_angstrom": [[10.97, 0.0, 0.0], [-5.485, 9.5, 0.0], [0.0, 0.0, 24.07]], "sites_fractional": [["W", 0.19, 0.6976, 0.0536], ["S", 0.8577, 0.3633, 0.9883], ["S", 0.8576, 0.3648, 0.1181], ["W", 0.3564, 0.031, 0.0531], ["S", 0.0238, 0.6985, 0.9888], ["S", 0.022, 0.6973, 0.1177], ["W", 0.1902, 0.1985, 0.0532], ["S", 0.8554, 0.8635, 0.9892], ["S", 0.8581, 0.8653, 0.1196], ["W", 0.3584, 0.5312, 0.0549], ["S", 0.0231, 0.1972, 0.9885], ["S", 0.0239, 0.1984, 0.1187], ["W", 0.5242, 0.8657, 0.0549], ["S", 0.1937, 0.5316, 0.9898], ["S", 0.1898, 0.5304, 0.1184], ["W", 0.5233, 0.365, 0.0541], ["S", 0.1898, 0.0306, 0.9878], ["S", 0.1911, 0.0333, 0.1169], ["W", 0.6906, 0.6987, 0.0551], ["S", 0.3579, 0.3662, 0.9892], ["S", 0.3567, 0.3635, 0.1192], ["W", 0.8568, 0.0309, 0.0542], ["S", 0.5238, 0.6993, 0.9909], ["S", 0.524, 0.6988, 0.1201], ["W", 0.6908, 0.1973, 0.0535], ["S", 0.3575, 0.8637, 0.9891], ["S", 0.3552, 0.8651, 0.1185], ["W", 0.8571, 0.5306, 0.0532], ["S", 0.5237, 0.1985, 0.989], ["S", 0.5234, 0.1977, 0.1179], ["W", 0.0231, 0.865, 0.0535], ["S", 0.6901, 0.5321, 0.9895], ["S", 0.6911, 0.5308, 0.1192], ["W", 0.024, 0.3637, 0.0534], ["S", 0.6897, 0.0301, 0.9891], ["S", 0.6915, 0.033, 0.1193], ["O", 0.6374, 0.6845, 0.2573], ["O", 0.0984, 0.6014, 0.3412], ["O", 0.2168, 0.1441, 0.8203], ["Al", 0.9709, 0.5573, 0.7632], ["O", 0.5506, 0.8613, 0.7162], ["Al", 0.3937, 0.7723, 0.6741], ["O", 0.8775, 0.4642, 0.604], ["O", 0.8612, 0.4466, 0.4459], ["O", 0.4163, 0.8222, 0.5202], ["Al", 0.5152, 0.6385, 0.821], ["O", 0.1794, 0.2691, 0.3561], ["O", 0.9916, 0.0426, 0.6063], ["O", 0.8916, 0.2862, 0.3019], ["O", 0.686, 0.8699, 0.5418], ["O", 0.4125, 0.6774, 0.6114], ["O", 0.178, 0.3077, 0.7572], ["Zr", 0.2211, 0.5577, 0.2945], ["O", 0.9284, 0.0186, 0.2581], ["Zr", 0.0824, 0.1899, 0.4346], ["Zr", 0.2418, 0.831, 0.5469], ["Al", 0.5406, 0.6961, 0.3143], ["Zr", 0.7781, 0.5911, 0.4085], ["Al", 0.7859, 0.8568, 0.7997], ["O", 0.1455, 0.6423, 0.2335], ["Zr", 0.5893, 0.2459, 0.786], ["O", 0.2784, 0.8417, 0.8518], ["O", 0.4495, 0.5764, 0.509], ["Zr", 0.458, 0.8878, 0.7934], ["O", 0.28, 0.5839, 0.6979], ["O", 0.618, 0.8305, 0.8246], ["Zr", 0.7426, 0.9319, 0.419], ["Zr", 0.074, 0.5807, 0.4313], ["O", 0.0358, 0.3579, 0.4331], ["O", 0.3985, 0.0477, 0.7904], ["O", 0.8878, 0.2672, 0.7019], ["Al", 0.2764, 0.5049, 0.6327], ["O", 0.41, 0.4929, 0.778], ["O", 0.0949, 0.6056, 0.5214], ["O", 0.5696, 0.1313, 0.684], ["O", 0.2784, 0.6236, 0.4318], ["O", 0.9578, 0.2209, 0.8509], ["Zr", 0.2403, 0.2042, 0.576], ["O", 0.728, 0.1298, 0.4349], ["O", 0.339, 0.6598, 0.8142], ["Al", 0.5788, 0.1264, 0.4073], ["O", 0.4948, 0.3353, 0.831], ["O", 0.7169, 0.0498, 0.6239], ["O", 0.8084, 0.4185, 0.788], ["O", 0.6893, 0.3477, 0.2435], ["O", 0.0836, 0.4947, 0.7891], ["O", 0.5115, 0.0387, 0.2348], ["Al", 0.4982, 0.4484, 0.4918], ["O", 0.9951, 0.7145, 0.4129], ["Al", 0.9928, 0.4466, 0.5558], ["O", 0.4147, 0.7414, 0.2819], ["O", 0.1365, 0.2329, 0.5175], ["O", 0.8986, 0.0441, 0.4768], ["Zr", 0.6494, 0.509, 0.2811], ["Al", 0.7483, 0.3075, 0.3075], ["O", 0.8568, 0.9986, 0.7488], ["O", 0.8909, 0.271, 0.532], ["O", 0.8234, 0.8119, 0.4], ["O", 0.5138, 0.5514, 0.8819], ["O", 0.2742, 0.893, 0.3249], ["O", 0.4353, 0.2505, 0.7325], ["O", 0.4555, 0.3642, 0.2998], ["Al", 0.3619, 0.3793, 0.3539], ["O", 0.1359, 0.8876, 0.2168], ["Zr", 0.0778, 0.7612, 0.2816], ["Zr", 0.7302, 0.0683, 0.7097], ["O", 0.9209, 0.0749, 0.3702], ["O", 0.4334, 0.3051, 0.5364], ["Al", 0.5641, 0.0638, 0.6134], ["O", 0.961, 0.9258, 0.8281], ["Al", 0.8623, 0.2895, 0.4597], ["Al", 0.1716, 0.6558, 0.8402], ["Zr", 0.353, 0.0404, 0.6987], ["Al", 0.4131, 0.584, 0.4315], ["O", 0.6582, 0.8796, 0.3328], ["Zr", 0.0333, 0.1389, 0.7989], ["Zr", 0.1679, 0.9151, 0.3962], ["O", 0.8605, 0.728, 0.6631], ["O", 0.0787, 0.7835, 0.6066], ["Zr", 0.9031, 0.3657, 0.856], ["Zr", 0.8423, 0.8537, 0.3082], ["O", 0.0482, 0.9043, 0.3292], ["Al", 0.2506, 0.5018, 0.7637], ["O", 0.1633, 0.3802, 0.2595], ["Zr", 0.4757, 0.9421, 0.3082], ["O", 0.5004, 0.1985, 0.4446], ["O", 0.3901, 0.9097, 0.6256], ["O", 0.382, 0.5546, 0.348], ["O", 0.9855, 0.5685, 0.6929], ["O", 0.6485, 0.091, 0.7843], ["O", 0.6367, 0.6081, 0.3532], ["Zr", 0.0292, 0.9167, 0.6552], ["Al", 0.9583, 0.4116, 0.6603], ["O", 0.133, 0.9521, 0.7317], ["O", 0.3174, 0.8413, 0.7273], ["Al", 0.5075, 0.7366, 0.5462], ["Zr", 0.0096, 0.2015, 0.2995], ["Al", 0.9293, 0.6299, 0.6345], ["Zr", 0.1631, 0.9279, 0.813], ["O", 0.1794, 0.0755, 0.4306], ["O", 0.0962, 0.443, 0.6134], ["O", 0.2409, 0.0664, 0.639], ["O", 0.6835, 0.2601, 0.8713], ["O", 0.5402, 0.768, 0.433], ["O", 0.6947, 0.6742, 0.7886], ["O", 0.576, 0.1467, 0.5537], ["O", 0.4, 0.4137, 0.4273], ["Zr", 0.849, 0.059, 0.5564], ["Al", 0.4583, 0.1646, 0.5134], ["O", 0.2325, 0.8211, 0.4568], ["Al", 0.3494, 0.3077, 0.7813], ["O", 0.285, 0.0261, 0.5344], ["O", 0.6074, 0.1533, 0.3353], ["O", 0.0458, 0.7083, 0.8035], ["O", 0.8699, 0.6869, 0.2771], ["O", 0.467, 0.9445, 0.3981], ["O", 0.7504, 0.4505, 0.3429], ["O", 0.6744, 0.5413, 0.4767], ["O", 0.2953, 0.361, 0.6255], ["Al", 0.3933, 0.8074, 0.4463], ["O", 0.0477, 0.5371, 0.8896], ["H", 0.1735, 0.6549, 0.1951], ["H", 0.6192, 0.2614, 0.2256], ["H", 0.4605, 0.986, 0.2025], ["H", 0.1136, 0.9621, 0.2187], ["H", 0.7224, 0.6082, 0.7771], ["H", 0.6288, 0.2521, 0.9041], ["H", 0.5168, 0.4107, 0.859], ["H", 0.5709, 0.6048, 0.9127]]}, "structure_after_r2scan": {"lattice_angstrom": [[10.97, 0.0, 0.0], [-5.485, 9.5, 0.0], [0.0, 0.0, 24.07]], "sites_fractional": [["W", 0.1916, 0.6986, 0.0559], ["S", 0.86, 0.3649, 0.9903], ["S", 0.8603, 0.3668, 0.1209], ["W", 0.3578, 0.0323, 0.0561], ["S", 0.0264, 0.7011, 0.9906], ["S", 0.024, 0.6987, 0.1208], ["W", 0.193, 0.2004, 0.0561], ["S", 0.8582, 0.8664, 0.9913], ["S", 0.8599, 0.8669, 0.1223], ["W", 0.3602, 0.5333, 0.0572], ["S", 0.0257, 0.1987, 0.991], ["S", 0.0263, 0.2001, 0.1216], ["W", 0.5261, 0.8673, 0.0574], ["S", 0.1959, 0.5332, 0.9915], ["S", 0.1922, 0.5321, 0.1215], ["W", 0.5256, 0.367, 0.0561], ["S", 0.1919, 0.0329, 0.9906], ["S", 0.1922, 0.0341, 0.121], ["W", 0.6929, 0.7005, 0.0572], ["S", 0.3591, 0.3673, 0.9911], ["S", 0.3595, 0.3659, 0.1221], ["W", 0.8589, 0.033, 0.0567], ["S", 0.526, 0.7019, 0.9928], ["S", 0.5264, 0.7005, 0.1227], ["W", 0.6929, 0.1992, 0.0562], ["S", 0.3596, 0.8659, 0.9914], ["S", 0.3567, 0.8649, 0.1213], ["W", 0.8597, 0.533, 0.0553], ["S", 0.5249, 0.1995, 0.9914], ["S", 0.5256, 0.1999, 0.1206], ["W", 0.0253, 0.8665, 0.0562], ["S", 0.6924, 0.5339, 0.9911], ["S", 0.6934, 0.5326, 0.1214], ["W", 0.027, 0.3662, 0.0559], ["S", 0.6919, 0.0319, 0.9913], ["S", 0.6933, 0.0344, 0.1224], ["O", 0.603, 0.6391, 0.2483], ["O", 0.1041, 0.5888, 0.3413], ["O", 0.2139, 0.1422, 0.8201], ["Al", 0.9691, 0.5531, 0.7656], ["O", 0.5548, 0.8613, 0.7129], ["Al", 0.3958, 0.7709, 0.6727], ["O", 0.8799, 0.4685, 0.6054], ["O", 0.8766, 0.474, 0.4476], ["O", 0.424, 0.8204, 0.5203], ["Al", 0.5164, 0.6414, 0.8187], ["O", 0.1721, 0.2711, 0.3569], ["O", 0.9923, 0.0389, 0.6081], ["O", 0.8941, 0.2887, 0.2965], ["O", 0.6948, 0.8655, 0.5497], ["O", 0.4139, 0.6743, 0.6109], ["O", 0.1785, 0.3053, 0.7556], ["Zr", 0.2276, 0.556, 0.2894], ["O", 0.9378, 0.0233, 0.2564], ["Zr", 0.0617, 0.1886, 0.4335], ["Zr", 0.2449, 0.8245, 0.5486], ["Al", 0.544, 0.688, 0.3078], ["Zr", 0.7857, 0.6031, 0.4036], ["Al", 0.7836, 0.858, 0.7951], ["O", 0.1374, 0.6429, 0.2376], ["Zr", 0.5888, 0.247, 0.7917], ["O", 0.2815, 0.841, 0.8507], ["O", 0.452, 0.5711, 0.5105], ["Zr", 0.4587, 0.8882, 0.7922], ["O", 0.2814, 0.5815, 0.6972], ["O", 0.6191, 0.8334, 0.8231], ["Zr", 0.7243, 0.9386, 0.4104], ["Zr", 0.0869, 0.5938, 0.429], ["O", 0.0368, 0.3673, 0.4342], ["O", 0.3976, 0.0471, 0.7907], ["O", 0.8906, 0.2666, 0.702], ["Al", 0.2769, 0.5026, 0.6314], ["O", 0.4081, 0.4896, 0.7793], ["O", 0.1026, 0.6133, 0.5226], ["O", 0.566, 0.1289, 0.6765], ["O", 0.287, 0.626, 0.4321], ["O", 0.9571, 0.2189, 0.8502], ["Zr", 0.2229, 0.1913, 0.5746], ["O", 0.7307, 0.1609, 0.4296], ["O", 0.3415, 0.6609, 0.8124], ["Al", 0.5717, 0.1231, 0.4021], ["O", 0.4893, 0.3328, 0.8356], ["O", 0.7224, 0.0658, 0.6184], ["O", 0.8089, 0.4121, 0.7911], ["O", 0.6857, 0.3419, 0.2423], ["O", 0.0854, 0.493, 0.7902], ["O", 0.4862, 0.0308, 0.2321], ["Al", 0.4947, 0.4426, 0.4904], ["O", 0.0173, 0.73, 0.4003], ["Al", 0.9938, 0.4528, 0.5559], ["O", 0.4177, 0.7382, 0.2766], ["O", 0.093, 0.2063, 0.5223], ["O", 0.8684, 0.0458, 0.4713], ["Zr", 0.64, 0.4964, 0.2807], ["Al", 0.7495, 0.3062, 0.3062], ["O", 0.8553, 0.0011, 0.7453], ["O", 0.8859, 0.281, 0.5308], ["O", 0.8224, 0.8193, 0.3997], ["O", 0.5221, 0.5615, 0.8809], ["O", 0.2899, 0.8891, 0.334], ["O", 0.4414, 0.253, 0.735], ["O", 0.454, 0.3486, 0.3061], ["Al", 0.3552, 0.376, 0.3541], ["O", 0.1526, 0.8779, 0.2285], ["Zr", 0.0786, 0.7529, 0.2969], ["Zr", 0.7272, 0.0701, 0.7051], ["O", 0.9154, 0.0759, 0.3659], ["O", 0.4126, 0.2869, 0.5284], ["Al", 0.5607, 0.0623, 0.6065], ["O", 0.9574, 0.9245, 0.8241], ["Al", 0.8633, 0.3093, 0.4596], ["Al", 0.1739, 0.6549, 0.8402], ["Zr", 0.3588, 0.0465, 0.6987], ["Al", 0.4182, 0.5823, 0.4309], ["O", 0.662, 0.8726, 0.3248], ["Zr", 0.0308, 0.1377, 0.7969], ["Zr", 0.1948, 0.9456, 0.4007], ["O", 0.8626, 0.7268, 0.6672], ["O", 0.0821, 0.7823, 0.61], ["Zr", 0.9044, 0.3634, 0.8592], ["Zr", 0.8678, 0.873, 0.3135], ["O", 0.0768, 0.9326, 0.3318], ["Al", 0.25, 0.499, 0.7633], ["O", 0.1736, 0.3779, 0.2553], ["Zr", 0.4786, 0.9366, 0.3035], ["O", 0.4386, 0.1364, 0.4342], ["O", 0.389, 0.9037, 0.6221], ["O", 0.3839, 0.554, 0.3457], ["O", 0.9866, 0.5652, 0.6953], ["O", 0.6461, 0.0926, 0.78], ["O", 0.6378, 0.6099, 0.3502], ["Zr", 0.0308, 0.9153, 0.6572], ["Al", 0.9598, 0.411, 0.6607], ["O", 0.1377, 0.9517, 0.7321], ["O", 0.3236, 0.845, 0.7252], ["Al", 0.5158, 0.7348, 0.5467], ["Zr", 0.0148, 0.2071, 0.2945], ["Al", 0.933, 0.6311, 0.6382], ["Zr", 0.1634, 0.9267, 0.8132], ["O", 0.1594, 0.0785, 0.4374], ["O", 0.0968, 0.4442, 0.6129], ["O", 0.2435, 0.0708, 0.6396], ["O", 0.6816, 0.2526, 0.8737], ["O", 0.5509, 0.7605, 0.4368], ["O", 0.6907, 0.6762, 0.7809], ["O", 0.5524, 0.1299, 0.5446], ["O", 0.394, 0.4094, 0.427], ["Zr", 0.8559, 0.0624, 0.5542], ["Al", 0.4264, 0.1405, 0.5068], ["O", 0.2475, 0.8277, 0.4552], ["Al", 0.3484, 0.3052, 0.7832], ["O", 0.2596, 0.0097, 0.5341], ["O", 0.6041, 0.1488, 0.3306], ["O", 0.0481, 0.7069, 0.8041], ["O", 0.8736, 0.6954, 0.2885], ["O", 0.5091, 0.9394, 0.397], ["O", 0.7534, 0.447, 0.3439], ["O", 0.6663, 0.5271, 0.4681], ["O", 0.2918, 0.3567, 0.6204], ["Al", 0.4043, 0.8081, 0.4466], ["O", 0.0516, 0.536, 0.8906], ["H", 0.1799, 0.7008, 0.2052], ["H", 0.6105, 0.2545, 0.2265], ["H", 0.3998, 0.9891, 0.2108], ["H", 0.1481, 0.9631, 0.2326], ["H", 0.6991, 0.6274, 0.7493], ["H", 0.6279, 0.2371, 0.9075], ["H", 0.5148, 0.4137, 0.8612], ["H", 0.5772, 0.6207, 0.9111]]}, "definitions": "The barrier for holes is the channel's valence edge less the insulator's, and that for electrons is the insulator's conduction edge less the channel's. By our own rule, the glass's valence edge passes over one filled level for every 20 anions, which in oxides usually puts it 0.2 to 0.7 eV under the highest, and with nitrogen can put it further. Its conduction edge passes over up to as many empty levels that are spread over fewer than ten atoms.", "run_times": ["r²SCAN and HSE06 on the channel in our DFT code, 2 runs (3 to 12 atoms): 22 to 28 s each on 16 vCPUs (AMD EPYC, Intel Xeon).", "melt, quench and vibrations of the glass with PET-MAD, 6 runs (110 atoms): 1,083 to 4,447 s each on 4 vCPUs (AMD EPYC, Intel Xeon).", "r²SCAN relaxation of the glass in our DFT code, 6 runs (110 atoms): 102 to 348 s each on 16 vCPUs (AMD EPYC, Intel Xeon).", "levels of the glass in our DFT code, once with HSE06 and twice with dielectric-dependent PBE0, 6 runs (110 atoms): 188 to 1,112 s each on 16 vCPUs (AMD EPYC, Intel Xeon).", "melt and quench of the film with PET-MAD, 16 runs (133 atoms): 1,001 to 3,455 s each on 4 vCPUs (AMD EPYC, Intel Xeon).", "relaxation of the sheet on the film with PET-MAD and D3, 16 runs (169 atoms): 273 to 948 s each on 4 vCPUs (AMD EPYC, Intel Xeon).", "r²SCAN+rVV10 relaxation of the stack in our DFT code, 16 runs (169 atoms): 58 to 124 s each on 16 vCPUs (AMD EPYC)."]}